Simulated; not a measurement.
{"formula": "KFePO4", "space_group": "P2_1/c", "property": "electric field gradients and quadrupole couplings", "method": {"name": "r²SCAN+U (U = 2.5 eV on Fe)", "program": "dft", "known_error": "In our tests on 74 crystals, none a known magnet or with a U, 83 quadrupole couplings lay typically 10% from the measured ones, but small ones can be far off, and in four salts with nearly degenerate d orbitals Fe's Mössbauer splittings were mostly 1.6 to 3 times too large."}, "notes": ["The gradients are for atoms at rest. Vzz is the tensor's principal value of largest size. A coupling is the size of eQVzz/h, for the isotope's tabulated quadrupole moment Q (Stone, IAEA, INDC(NDS)-0833, 2021). A site's number counts its element's sites in the structure's order.", "The gradients are those of the magnetic state, whose order, uneven filling of the orbitals or slight distortion can give a site a gradient or an asymmetry that the structure's symmetry forbids. Where it makes a site's atoms differ, the largest is given. An NQR line leaves out the hyperfine field of that order, which would split it.", "The remaining notes are on the crystal's structure and ground state.", "In our tests on oxides, the gap in r²SCAN with a U missed measured ones by 0.5 eV on average, and was about as often too wide as too narrow.", "r²SCAN+U can choose the wrong magnetic order, or give one to a crystal that really has none."], "caution": "Some of these results are doubtful; see the notes after them.", "structure": {"cell": {"a": 9.632, "b": 8.683, "c": 11.035, "beta": 116.62}, "sites": [["K", "4e", 0.0323, 0.0041, 0.3422], ["K", "4e", 0.437, 0.5262, 0.1735], ["Fe", "4e", 0.1498, 0.6278, 0.5594], ["Fe", "4e", 0.3486, 0.1526, 0.9563], ["P", "4e", 0.1946, 0.191, 0.1491], ["P", "4e", 0.3017, 0.7179, 0.371], ["O", "4e", 0.0391, 0.1073, 0.1171], ["O", "4e", 0.1699, 0.1566, 0.5768], ["O", "4e", 0.185, 0.7082, 0.7371], ["O", "4e", 0.2631, 0.7286, 0.9854], ["O", "4e", 0.2827, 0.0742, 0.0982], ["O", "4e", 0.2867, 0.5413, 0.3524], ["O", "4e", 0.29, 0.2014, 0.3041], ["O", "4e", 0.4689, 0.7336, 0.9029]], "relaxed_in": "r²SCAN+U (U = 2.5 eV on Fe)", "starting_structure": "a calculated one from the Materials Project"}, "values": {"sites": {"K1": {"Vzz_1e21_V_per_m2": -1.33, "asymmetry": 0.74, "Vzz_axis": "at 17° to its shortest bond (to O)", "isotope": "39K", "quadrupole_coupling_size_MHz": 1.93, "highest_NQR_line_MHz": 1.05}, "K2": {"Vzz_1e21_V_per_m2": 1.25, "asymmetry": 0.85, "Vzz_axis": "at 60° to its shortest bond (to O)", "isotope": "39K", "quadrupole_coupling_size_MHz": 1.82, "highest_NQR_line_MHz": 1.01}, "Fe1": {"Vzz_1e21_V_per_m2": 14.7, "asymmetry": 0.65}, "Fe2": {"Vzz_1e21_V_per_m2": -9.09, "asymmetry": 0.18}, "P1": {"Vzz_1e21_V_per_m2": -2.63, "asymmetry": 0.75}, "P2": {"Vzz_1e21_V_per_m2": -0.83, "asymmetry": 0.73}, "O1": {"Vzz_1e21_V_per_m2": 8.36, "asymmetry": 0.16, "isotope": "17O", "quadrupole_coupling_size_MHz": 5.18, "highest_NQR_line_MHz": 1.55}, "O2": {"Vzz_1e21_V_per_m2": 7.67, "asymmetry": 0.17, "isotope": "17O", "quadrupole_coupling_size_MHz": 4.75, "highest_NQR_line_MHz": 1.42}, "O3": {"Vzz_1e21_V_per_m2": 9.63, "asymmetry": 0.12, "isotope": "17O", "quadrupole_coupling_size_MHz": 5.96, "highest_NQR_line_MHz": 1.78}, "O4": {"Vzz_1e21_V_per_m2": 8.75, "asymmetry": 0.29, "isotope": "17O", "quadrupole_coupling_size_MHz": 5.42, "highest_NQR_line_MHz": 1.6}, "O5": {"Vzz_1e21_V_per_m2": 7.71, "asymmetry": 0.62, "isotope": "17O", "quadrupole_coupling_size_MHz": 4.77, "highest_NQR_line_MHz": 1.34}, "O6": {"Vzz_1e21_V_per_m2": 9.37, "asymmetry": 0.13, "isotope": "17O", "quadrupole_coupling_size_MHz": 5.8, "highest_NQR_line_MHz": 1.73}, "O7": {"Vzz_1e21_V_per_m2": 9.28, "asymmetry": 0.08, "isotope": "17O", "quadrupole_coupling_size_MHz": 5.75, "highest_NQR_line_MHz": 1.72}, "O8": {"Vzz_1e21_V_per_m2": 8.39, "asymmetry": 0.39, "isotope": "17O", "quadrupole_coupling_size_MHz": 5.19, "highest_NQR_line_MHz": 1.51}}}, "ground_state": {"method": "r²SCAN+U", "program": "dft", "energy_above_hull_meV_per_atom": 0, "magnetic_order": "ferrimagnetic"}, "notes_on_the_results": {"notes": ["Where the asymmetry is near 1, Vzz's sign and axis say little.", "The remaining notes are on the crystal's structure and ground state.", "The lowest calculated mixture of competing phases rests on the fitted energy of Fe, with which that metal's compounds are usually off by 0.1 eV for each of its atoms, and seldom by over 0.3. Alloys and other metal-rich compounds of Fe are left out in r²SCAN+U, and one of them might lower the mixture.", "Its opposed Fe moments are equal, as in an antiferromagnet, and it counts as ferrimagnetic only because no symmetry relates their sites.", "The electrons with a U may settle in several states, and this is the lowest that a search found in this cell."]}, "run_times": {"this_property": ["r²SCAN+U single point with electric field gradients (56 atoms, 60 k-points, spin-polarised): 2.5 min on 16 vCPUs (AMD EPYC)."]}}